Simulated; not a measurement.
{"formula": "Sr2Al2O5", "space_group": "Ima2", "property": "point defect", "of": {"defect": "Dy on Sr's site"}, "method": {"name": "HSE06 supercell at one k-point, with the atoms held where r²SCAN left them after a search in PBEsol, and corrected for its size, with the 4f electrons of Dy held in the core, as many as Dy³⁺ has", "program": "VASP 6.6.1, with our DFT code for the band gap and the permittivities, and pydefect 0.10.1 for the correction", "known_error": "This sort of defect wasn't checked systematically, but donors' levels deeper than 0.1 eV were 0.3 eV from measured ones on average, and anion vacancies' 0.5 eV; any level at which the 4f shell of Dy gains or loses an electron is missing, and so is any charge that needs one."}, "notes": ["Charges from +1 to −1 were calculated, in a supercell of 90 atoms whose images lie 11.4 Å apart. There, at one mean-value k-point, away from Γ, VASP relaxed eleven defect structures with PBEsol, and then, with r²SCAN, the best at each charge that the defect held. A relaxation stops, often at its first step in the second functional, once it is predicted to gain under 4 meV more in the first or 8 meV in the second, and that gain is counted. One that runs out of steps may have up to 50 meV left. The size correction (after Kumagai and Oba) uses a static permittivity of 11 to 21 by axis.", "The 4f electrons of Dy are held in the core, so any band edge, level or trapping that they would bring is left out.", "This Dy has its usual valence at a charge of +1, so at −1 the last electrons may be trapped on the host's atoms beside it. Only the nearest neighbours are listed, so longer bonds may be left out.", "The remaining notes are on the crystal's structure and ground state.", "The gap in r²SCAN is typically 20 to 30% too narrow, by our tests."], "caution": "Some of these results are doubtful; see the notes after them.", "values": {"host_band_gap_eV": 4.57, "stable_charges": null, "transition_levels": [{"charges": "+1/-1", "above_valence_band_eV": null, "below_conduction_band_eV": null}]}, "structure": {"cell": {"a": 14.867, "b": 5.547, "c": 5.423}, "sites": [["Sr", "8c", 0.1116, 0.0122, 0], ["Al", "4a", 0, 0, 0.4963], ["Al", "4b", 0.25, 0.572, 0.0237], ["O", "4b", 0.25, 0.6739, 0.33], ["O", "8c", 0.0072, 0.7478, 0.2474], ["O", "8c", 0.1414, 0.0489, 0.4858]], "relaxed_in": "r²SCAN", "starting_structure": "a calculated one from the Alexandria database"}, "ground_state": {"method": "r²SCAN", "program": "our DFT code", "energy_above_hull_meV_per_atom": 52, "magnetic_order": "none"}, "notes_on_the_results": {"notes": ["VASP then ran HSE06 on two of the defect's structures and on the perfect cell, with the atoms held. Those are the states that were stable in r²SCAN or might become so, and the hybrid hasn't tested any other charge. The valence-band top is the perfect cell's highest level, moved by r²SCAN's step from its k-point to the true top, and the gap of 4.6 eV is HSE06's by our DFT code.", "The study in r²SCAN has these doubts. At a charge of −1, but for the move of the conduction-band bottom to HSE06's, electrons are bound hardly more deeply than in the perfect crystal, if at all, and may lie on the host. So that charge isn't counted. Whether a charge more negative than 0 is stable isn't known, since that turns on an energy that this method can't give. The hybrid ran only on its structures, so a level beside a charge of −1 isn't settled here either.", "As the Fermi level rises through the gap, the defect's charge seems to go from +1 to −1. (+1/−1) isn't settled: at a charge of 0, the search for a trapped electron found only one that has at most a quarter of its orbital on any one atom, and whose depth this method can't give. Such a carrier can still be a small polaron that one atom shares with its neighbours. By r²SCAN or r²SCAN+rVV10, with the self-interaction taken out, most that we examined had over two thirds of their orbital on seven atoms. Whatever that state's energy, the charges +1 and −1 cross 4.10 eV above the valence-band top and 0.47 eV below the conduction-band bottom, so the donor level is at least that deep. The charge of −1 may not be stable at all, since the state at a charge of 0 may lie lower.", "Counting from the valence-band top, the study from r²SCAN's energies, in the same gap, has (+1/−1) unsettled at 4.06 eV. Not all of that study's levels are settled.", "At a charge of +1, it has 8 O at 2.20 to 2.75 Å, where Sr had 8 O at 2.48 to 2.83 Å. At a charge of −1, it has 8 O at 2.19 to 2.76 Å, where Sr had 8 O at 2.48 to 2.83 Å, and one O atom has moved 0.8 Å off its site.", "HSE06 often makes so wide a gap too narrow, by a few tenths of an eV or, in the widest, by over 2 eV, so levels may lie further from one edge or both than is given, and one just inside the true gap may be missed."]}, "run_times": {"this_property": ["Our DFT code, r²SCAN single point (18 atoms, 36 k-points): 7 s on 4 vCPUs (AMD EPYC 9R45).", "Our DFT code, HSE06 single point (18 atoms, 32 k-points): 43 s on 16 vCPUs (Intel Xeon).", "Our DFT code, r²SCAN single point with band energies (18 atoms, 128 k-points, bands at 4 k-points): 37 s on 4 vCPUs (Intel Xeon Platinum 8259CL).", "Our DFT code, r²SCAN DFPT Γ-point phonons, permittivity and Born charges with their ground state (18 atoms, 36 k-points, further k-points of its own for the field's response): 77 s on 4 vCPUs (AMD EPYC).", "pydefect, finite-size charge corrections, 19 runs: 2 to 3 s each on 4 vCPUs (AMD EPYC), summing to 46 s.", "Its runs, timed or not, include those on the perfect crystal, and the semilocal search for the defect's structures."]}}